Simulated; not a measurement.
{"formula": "Ti5AuAl2", "space_group": "I4/mmm", "property": "magnetic moments under pressure", "method": {"name": "r²SCAN, from cells of slightly less and more volume with the shape and atoms relaxed, at 0 K", "program": "dft", "known_error": "In our tests of r²SCAN on three strongly magnetic metals, the net moment's fall with pressure was within 12% of the measured one in two of them, but three times too small in YFe₂, and in 29 crystals whose d ln m/d ln V was 1 or more, another meta-GGA found no magnetic order in half, and typically differed by a factor of two in the rest."}, "notes": ["The values leave out spin–orbit coupling.", "The remaining notes are on the crystal's structure and ground state.", "r²SCAN can give a metal moments that are too large, or that the real one lacks, and can choose the wrong order."], "caution": "Some of these results are doubtful; see the notes after them.", "structure": {"cell": {"a": 4.004, "c": 16.534}, "sites": [["Ti", "2a", 0, 0, 0], ["Ti", "8g", 0, 0.5, 0.128], ["Au", "2b", 0, 0, 0.5], ["Al", "4e", 0, 0, 0.2497]], "relaxed_in": "r²SCAN", "starting_structure": "a calculated one from the Alexandria database"}, "values": {"log_moment_slope_with_log_volume": 2.8, "hydrostatic_bulk_modulus_GPa": 119}, "ground_state": {"method": "r²SCAN", "program": "dft", "energy_above_hull_meV_per_atom": 65, "magnetic_order": "antiferromagnetic", "kind_of_order_is_decided_in_this_method": false}, "notes_on_the_results": {"notes": ["With 2% less and more volume (steps of 0.02 in ln V), and the shape and atoms relaxed, in the same magnetic order, the pressure changes by +2.44 and −2.34 GPa, which is a bulk modulus of 119 GPa. Each 1% of volume changes a by 0.31% and c by 0.39%.", "The integral of the spin density's size, which is 0.52 μB per atom, changes by −6.94% when squeezed and by +4.27% when stretched, so d ln m/d ln V is 2.80.", "Its elastic constants didn't settle whether the structure is mechanically stable, and these results are for it with its symmetry kept.", "The remaining notes are on the crystal's structure and ground state.", "The magnetic order is undecided, since the lowest states are too close to rank with confidence."]}, "run_times": {"this_property": ["r²SCAN relaxation in a fixed cell, 5 runs (16 atoms, 324 k-points, spin-polarised): from 10 s (1 step) to 38 s (3 steps) on 16 vCPUs, summing to 2.0 min."]}}